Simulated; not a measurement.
{"formula": "VWCoIr", "space_group": "Pmmm", "property": "magnetocrystalline anisotropy and orbital moments", "method": {"name": "r²SCAN with spin–orbit coupling, in the projected form, by second variation, summed by tetrahedra", "program": "dft", "known_error": "On 20 ferromagnetic metals in our tests, given their measured structures and orders, it had the measured easy direction for 16 and the anisotropy constant within a factor of two for 10, but another order can reverse its sign. r²SCAN has no unique form for spins that can tilt. On 60 random magnets with small cells, in the DFT code but with smearing, older PAW data and coarser k-meshes, the spin–orbit part in its multicollinear form, which we trust less, differed from the projected form's by a median of 21%, and had the other sign for 6. In the projected form, second variation came within 10% of self-consistent runs for 56 of the 58 of those that had both."}, "notes": ["With so heavy an element, second variation can be a third off a self-consistent result.", "The anisotropy is for 0 K, and includes the dipolar energy. We haven't tested the orbital moments against measurements.", "The remaining notes are on the crystal's structure and ground state.", "r²SCAN puts the magnetic metals Cr, Fe and Co too low in energy beside many of their compounds, so one that has been made can seem unstable, most of all where that element is among its competing phases.", "r²SCAN can give a metal moments that are too large, or that the real one lacks, and can choose the wrong order."], "structure": {"cell": {"a": 3.716, "b": 3.739, "c": 3.844}, "sites": [["V", "1a", 0, 0, 0], ["W", "1d", 0.5, 0, 0.5], ["Co", "1g", 0, 0.5, 0.5], ["Ir", "1f", 0.5, 0.5, 0]], "relaxed_in": "r²SCAN", "starting_structure": "a calculated one from the Alexandria database"}, "values": {"anisotropy_constant_MJ_per_m3": 1.16, "anisotropy_energy_meV_per_magnetic_atom": 0.39, "easy_axis": "a", "hard_axis": "b", "direction_is_clear_of_the_k_point_error": true, "orbital_moments_μB": {"spins along a": {"Co": 0.053, "Ir": 0.034}, "spins along c": {"Co": 0.07, "Ir": 0.024}}}, "ground_state": {"method": "r²SCAN", "program": "dft", "energy_above_hull_meV_per_atom": 117, "magnetic_order": "antiferromagnetic"}, "notes_on_the_results": {"notes": ["In the calculated order, spins are parallel out to 3.72 Å, and opposed in all of the Co–Co pairs at 3.74 Å and in none at 3.84 Å. The real crystal's pattern can be another.", "Spin–orbit coupling is added to the collinear state by second variation. In r²SCAN the spin moments within atomic spheres are Co ±1.05, Ir ±0.14 μB.", "The easiest direction is a. Spins along c cost 0.386 meV per magnetic atom more, and along b, the hardest, 1.682. The barrier between the first two is K = 1.16 MJ/m³, to within about 0.10 from the k-points and how they are summed.", "In meV per magnetic atom, the energy along c less that along a is made of +0.44 from spin–orbit coupling in second variation with smearing, −0.05 from removing the smearing and +0.00 from the dipolar fields between the atoms (without a sample's shape). Half the change in each element's spin–orbit energy is V −0.02, W +0.32, Co −0.04, Ir +0.09. That splits what two elements cause together equally between them, and would add up to the first part if second order were exact.", "Orbital moments are means over a site's atoms, projected on orthogonalised (Löwdin) atomic orbitals, in second variation, and positive where parallel to the atom's spin.", "The dipolar part is summed over the spin density of the run without spin–orbit coupling. It leaves out each atom's field on itself, taking an atom to be all the points that lie nearest to it.", "In its projected form, r²SCAN sees the spin density only along the direction that is being tested, so a tilt of the spins away from that direction has no exchange field.", "The finest k-mesh has 13,230 points. The directions' energies are summed on it by tetrahedra, which have no smearing but converge more slowly with the k-mesh. The density, the spin and orbital moments and the elements' shares have a Gaussian smearing of 0.1 eV. The PAW data and the cutoff, of 627 eV, are the defaults of the DFT code."]}, "run_times": {"this_property": ["r²SCAN single point (8 atoms, 490 k-points, spin-polarised): 54 s on 4 vCPUs (Intel Xeon).", "NumPy and SciPy, dipolar sum over the spin density: 5 s on 4 vCPUs (Intel Xeon).", "r²SCAN single point with force-theorem magnetic anisotropy, continued from the converged state, 2 runs (8 atoms, 490 k-points, spin-polarised): 7.9 min (3,920-point k-mesh for the non-self-consistent bands) and 17 min (13,230-point k-mesh for the non-self-consistent bands) on 4 vCPUs (Intel Xeon).", "Together these used 1.7 vCPU-hours."]}}